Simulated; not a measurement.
{"formula": "AcRhPuO6", "space_group": "P312", "property": "refractive index and optical absorption", "method": {"name": "r²SCAN by independent particles, moved to HSE06's gap, without excitons, local fields, phonons or spin–orbit coupling", "program": "dft", "known_error": "We have no test on magnets, and in our tests on 54 other crystals with direct gaps over 1.2 eV, it missed the refractive index measured below the gap by 3% on average."}, "notes": ["Spin–orbit coupling, which is left out, splits a partly filled f shell, and may change the gap and this spectrum markedly.", "The onsets share the error of HSE06's gap. We have no test on such magnets, and in our tests on four magnetic dioxides of actinides HSE06 missed the measured gap by 0.3 eV on average.", "Coordinates of k are in the reciprocal axes of the conventional cell.", "The remaining notes are on the crystal's structure and ground state.", "A partly filled 5f shell has several states in r²SCAN, and a calculation can end in one that is up to 0.1 eV per atom above the lowest, with another gap and another ranking of the magnetic orders.", "r²SCAN puts the filled 5f levels of plutonium too high and the empty ones too low, so the real gap may be much wider than r²SCAN's, as it was by 1.5 to 2 eV in our tests of three dioxides.", "r²SCAN can choose the wrong magnetic order, or give one to a crystal that really has none."], "caution": "Some of these results are doubtful; see the notes after them.", "structure": {"cell": {"a": 5.294, "c": 5.599}, "sites": [["Rh", "1a", 0, 0, 0], ["Ac", "1d", "1/3", "2/3", 0.5], ["Pu", "1e", "2/3", "1/3", 0], ["O", "6l", 0.3249, 0.0217, 0.7929]], "relaxed_in": "r²SCAN", "starting_structure": "a calculated one from the Alexandria database"}, "values": {"refractive_index_at_long_wavelengths": 2.45, "electronic_permittivity": 6.0, "refractive_index_at_589_nm": 2.56, "refractive_index_at_589_nm_by_polarisation": {"across c": 2.68, "along c": 2.34}, "birefringence_at_long_wavelengths": 0.382, "birefringence_at_589_nm": 0.458, "abbe_number": null, "onset_of_direct_absorption_at_1_per_μm_eV": 1.92, "onset_above_band_gap_eV": 0.14, "onset_of_direct_absorption_at_10_per_μm_eV": 1.96, "direct_absorption_at_589_nm_per_μm": 11, "efficiency_of_an_ideal_solar_cell_0.5_μm_thick_by_direct_absorption_percent": 22.4}, "ground_state": {"method": "r²SCAN", "program": "dft", "energy_above_hull_meV_per_atom": 70, "magnetic_order": "ferromagnetic", "kind_of_order_is_decided_in_this_method": false}, "notes_on_the_results": {"notes": ["Every transition is moved up by 1.25 eV, which makes the least direct gap 1.92 eV, as in HSE06. The band gap in HSE06 is 1.78 eV, and without phonons nothing is absorbed between the two.", "The transition across r²SCAN's least direct gap, at a point near k = (0.14, 0.02, 0.45), is forbidden or nearly so: its Kane energy 2|p|²/m is under 0.01 eV. No transition at that point up to 3.0 eV higher has a mean Kane energy of 1 eV. But absorption is strong just above that gap, so the transition across the least direct gap doesn't describe the edge.", "The polarisations' onsets lie close together: their spread, from where one reaches 1 per μm to where all do, is 0.02 eV.", "Up to 9 eV, the mean ε₂, smoothed by 0.1 eV, has 5 peaks, of which the lowest in energy and the most prominent are 3.0 at 2.1 eV, 3.8 at 3.2 eV, 4.0 at 4.5 eV and 6.3 at 7.5 eV.", "Light of 589 nm lies above the direct gap, so the index there is the real part of a complex one, which we haven't tested and which can change fast with the wavelength. The mean index doesn't rise from 656 nm to 486, where it is 3.05 and 2.87, so it has no Abbe number.", "Sunlight (AM1.5G) offers 20.1 mA/cm² above the band gap of 1.78 eV, of which a film 500 nm thick on a mirror, with no reflection at its front, absorbs 16.4 by direct transitions. With only the radiative loss of a perfect absorber with that gap, a film's efficiency would be 22.4%. That is as uncertain as the absorption near the edge.", "The shift exceeds the gap that it corrects, so the strength of the absorption near the edge is uncertain. Where that absorption is strong, the index is uncertain too, even at long wavelengths. In a magnet one shift for all transitions is crude, and those within an ion's own shell, which colour many such crystals, are missing. Its magnetic order, with its orbitals, has less symmetry than the given structure, and so adds to any difference between polarisations. Domains, or warmth, would average that part out. With Pu, spin–orbit coupling could lower the edge by anything from almost nothing to about 1.2 eV, and no value from this spectrum is corrected for that. If p, d or f levels of Pu form a band edge, spin–orbit coupling mixes them, which can brighten a weak or forbidden transition, though not one that parity forbids. r²SCAN misplaces the f levels of Pu, so the transitions from or to them are unreliable.", "The order of its spins splits polarisations that the given structure makes alike, so the spread of the onsets is unsure, and the birefringence may owe something to that order.", "The remaining notes are on the crystal's structure and ground state.", "The ground state's moments on plutonium are the spins alone, without the orbital moments that spin–orbit coupling brings. The real moments on plutonium, and their order, may be quite different, or they may vanish.", "The magnetic order is undecided, since the lowest states are too close to rank with confidence.", "A distortion to a lower symmetry strains the crystal by up to 0.2% and shifts atoms by up to 0.04 Å, which is averaged out in the structure that is given."]}, "run_times": {"this_property": ["HSE06 single point with band energies, 2 runs (9 atoms, 63 k-points, bands at 11 k-points, spin-polarised): 7.8 to 12 min each on 16 vCPUs (AMD EPYC).", "PBEsol+U single point, 2 runs (9 atoms, 3×3×3 k-mesh, spin-polarised): 24 to 35 s each on 4 vCPUs (Intel Xeon).", "PBEsol+U search for the lowest filling of the orbitals (9 atoms, 3×3×3 k-mesh, spin-polarised, light settings): 87 s on 4 vCPUs (Intel Xeon).", "r²SCAN single point with independent-particle optics, 2 runs (9 atoms, 300 k-points, spin-polarised): 65 s (1 k-point for the optics, 42 empty bands) and 2.2 min (58 empty bands, k·p interpolation between the k-points) on 16 vCPUs.", "Together these used 6.4 vCPU-hours."]}}